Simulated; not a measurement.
{"formula": "Sr2Zn2Ge", "space_group": "C2/m", "property": "Bader charges", "method": {"name": "r²SCAN, with Bader's analysis of the density", "program": "our DFT code", "known_error": "In our tests on over 100 crystals, our DFT code's and VASP's mean charges of an element differed by 0.01 e in the median, and by about 0.3 e at most, in perchlorates, where our DFT code's match a calculation with all the electrons."}, "notes": ["Sites are numbered by element in the order of the structure's list, and are given only where an element's atoms differ by 0.05 e or more.", "A Bader charge is not an oxidation state: in a salt it's usually smaller, and in an alloy it also counts how the atoms share the space.", "Our own script averages the atoms' charges, and gives any maximum of the density on a bond between two like atoms of a non-metal or metalloid to those atoms.", "Electrons between the atoms, as in an electride, count as an atom's unless the density has a maximum there."], "structure": {"cell": {"a": 11.699, "b": 4.366, "c": 11.765, "beta": 115.64}, "sites": [["Sr", "4i", 0.0998, 0, 0.3922], ["Sr", "4i", 0.2986, 0, 0.8642], ["Zn", "4i", 0.0347, 0, 0.9115], ["Zn", "4i", 0.3939, 0, 0.3862], ["Ge", "4i", 0.4301, 0, 0.1819]], "relaxed_in": "r²SCAN", "starting_structure": "a calculated one from the Alexandria database"}, "values": {"mean_charges_e": {"Sr": 1.33, "Zn": -0.65, "Ge": -1.37}, "charges_of_unlike_sites_e": {"Sr1": 1.29, "Sr2": 1.38, "Zn1": -0.35, "Zn2": -0.95}, "mean_basin_volumes_Å3": {"Sr": 21.8, "Zn": 29.2, "Ge": 33.5}}, "ground_state": {"method": "r²SCAN", "program": "our DFT code", "energy_above_hull_meV_per_atom": 57, "magnetic_order": "none"}, "run_times": {"this_property": ["Our DFT code, r²SCAN single point with Bader charges (10 atoms, 400 k-points): 20 s on 16 vCPUs (AMD EPYC)."]}}